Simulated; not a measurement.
{"formula": "SrPtTe", "space_group": "P6_3/mmc", "property": "electric field gradients and quadrupole couplings", "method": {"name": "r²SCAN+rVV10", "program": "dft", "known_error": "In our tests on 74 crystals, 83 quadrupole couplings of various elements lay typically 10% from the measured ones, and within 25% four times in five, though small ones can be far off."}, "notes": ["The gradients are for atoms at rest. Vzz is the tensor's principal value of largest size. A coupling is the size of eQVzz/h, for the isotope's tabulated quadrupole moment Q (Stone, IAEA, INDC(NDS)-0833, 2021).", "Spin–orbit coupling is left out, which can move the gradients at and beside Pt and Te. In our tests it moved some heavy elements' by next to nothing, and Bi's in Bi₂Se₃ by over half."], "caution": "Some of these results are doubtful; see the notes after them.", "structure": {"cell": {"a": 4.586, "c": 8.585}, "sites": [["Sr", "2a", 0, 0, 0], ["Pt", "2c", "1/3", "2/3", 0.25], ["Te", "2d", "1/3", "2/3", 0.75]], "relaxed_in": "r²SCAN+rVV10", "starting_structure": "a calculated one from the Alexandria database"}, "values": {"sites": {"Sr": {"Vzz_1e21_V_per_m2": -0.43, "asymmetry": 0.0, "Vzz_axis": "along c", "isotope": "87Sr", "quadrupole_coupling_size_MHz": 3.19, "highest_NQR_line_MHz": 0.532}, "Pt": {"Vzz_1e21_V_per_m2": null}, "Te": {"Vzz_1e21_V_per_m2": -28.3, "asymmetry": 0.0}}}, "ground_state": {"method": "r²SCAN+rVV10", "program": "dft", "energy_above_hull_meV_per_atom": 140, "magnetic_order": "none"}, "notes_on_the_results": {"notes": ["In 10²¹ V/m², Vzz comes out as +34.9 (asymmetry 0.00) at Pt. That isn't given as a value, since this run lacks the harder PAW data that we use for that element.", "At Te, a coarser mesh of k-points may change the gradient by up to a quarter, or by 0.04 × 10²¹ V/m² where it is small."]}, "run_times": {"this_property": ["r²SCAN+rVV10 single point with electric field gradients (6 atoms, 3,240 k-points): 15 s on 16 vCPUs (Intel Xeon).", "r²SCAN+rVV10 single point with electric field gradients (6 atoms, 1,568 k-points): 26 s on 4 vCPUs (Intel Xeon).", "Together these used 5.7 vCPU-minutes."]}}